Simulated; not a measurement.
{"material": "amorphous SiO₂/largely crystalline HfO₂ with an oxide layer of 75% Mg and 25% Pr", "family": "dipole layers between amorphous silica and largely crystalline hafnia", "design": {"dopant": "Mg", "codopant": "Pr", "share": 25}, "added_cations_1e14_per_cm2": {"Mg": 5.44, "Pr": 1.81}, "method": "Learned potentials made this structure. NEP89 quenched the two films, and PET-MAD relaxed them, and then, with every mass set to 25 u, melted the middle of the stack at 5000 K, held it at 3200 K for 4.5 ps, cooled it to 1400 K in 9 ps and then to 100 K, and relaxed it. r²SCAN in our DFT code at 500 eV (PAW, Γ point, dipole correction) then relaxed it for up to 12 steps, towards 0.12 eV/Å. Atoms tagged 0 stayed where the potentials put them, and those tagged 2 moved as one body. The undoped stacks' and crystalline oxides' values were calculated beforehand in our DFT code, with the same PAW files. A threshold shift is the vacuum step of a blank, which is the same stack with a layer of HfO₂, less this stack's. The learned potential is poor for open 4f shells, so it melted La in place of Pr, and only the DFT relaxation tells the two apart. There Pr is trivalent, with its 4f electrons held in the core, so their levels are left out of the gap.", "check_against_measurements": "This method missed its check: for six elements, differences between mean shifts were 0.32 V off, where 0.25 was allowed and predicting no change gives 0.44. That supports a large change's direction, and not its size. The other quantities are unchecked. No measured shift was compared for Pr.", "limits": "There is no silicon channel, gate metal or fixed charge, and the layer was put at the interface by hand. The potentials have no explicit long-range electrostatics. PET-MAD's energies favour large dipoles more than r²SCAN's do, so it probably exaggerates differences between layers. The slab's free faces can set its gap. The melt's height is fixed by an assumed volume for each oxide, which the added thickness mostly repeats.", "note": "This is one small glass. Its step scatters from glass to glass by 0.6 to 1.2 V, depending on the layer, so only the mean of many is a prediction. A state's shares are as our DFT code divides it among the atoms, and another division would give other shares.", "caution": "Some of these results are doubtful; see the notes after them.", "zero_of_the_shifts": "The blank only adds HfO₂ to HfO₂, which should shift nothing, yet its vacuum step lies 0.26 ± 0.05 V from that of the stack with no layer, for an unknown cause. So the zero of these shifts is unsure by about that much, and those from the blank were mostly more negative than the measured ones.", "threshold_shift_of_all_cells_V": {"mean": -0.412, "standard_error": 0.072, "cells": 128, "mean_from_the_stack_with_no_layer": -0.147}, "r2SCAN": {"vacuum_step_hafnia_less_silica_eV": -1.815, "slab_gap_eV": 3.742, "highest_filled_state_shares": {"O": 0.94, "Si": 0.04, "Hf": 0.0, "Mg": 0.02, "Pr": 0.0}, "lowest_empty_state_shares": {"O": 0.39, "Si": 0.0, "Hf": 0.54, "Mg": 0.0, "Pr": 0.06}, "threshold_shift_V": -0.043, "largest_force_left_eV_per_angstrom": 0.113, "dopants": {"Mg": {"effective_coordination_number": 3.76, "oxygen_bond_angstrom": 2.001, "share_of_its_oxygens_on_Si": 0.83, "share_of_its_oxygens_on_Hf": 0.39}, "Pr": {"effective_coordination_number": 5.38, "oxygen_bond_angstrom": 2.408, "share_of_its_oxygens_on_Si": 0.18, "share_of_its_oxygens_on_Hf": 0.91}}, "Si_O_Si_bridges": 40, "oxygens_on_one_Si": 16, "O_O_bonds": 0}, "structure_from_the_learned_potentials": {"cell_angstrom": [10.5, 10.5, 29.0], "elements": "O O Si O Si O O O O O Si Si O O O O O O O Si O O Si O O O O O Si O O O O Si O Si O Si O O Si O O O Si O O O Si O Si Si Si Si Si O O O O O O O O O Si Si Si Si O Si O Si Hf O O O Hf Hf O O O O O O Hf Hf O O O O O O O O O O O O O O O Hf Hf O O Hf Hf O O Hf Hf O O O Hf O O Hf Hf Hf O Hf O O O O O Hf O O Hf Hf O Hf O O O O Hf Hf O O Hf Hf Mg O Mg O Pr O O Pr Mg O Mg O O Mg O Mg O", "tags": "00010011011110000011101100110101000001010110010010111111110011111000000011221221212122212111122122222211211112222122112211212112221121111212111211111111111111111", "positions_angstrom": [[3.497, 2.172, 6.484], [4.709, 10.22, 8.811], [0.591, 2.062, 8.846], [7.388, 2.532, 9.47], [2.102, 1.363, 6.494], [1.678, 7.81, 5.386], [0.931, 0.918, 12.338], [4.082, 7.17, 16.465], [9.574, 1.588, 8.502], [8.874, 0.722, 10.8], [7.034, 4.011, 9.922], [9.486, 5.249, 11.653], [5.758, 3.983, 10.972], [1.025, 2.388, 5.829], [9.637, 4.157, 6.577], [4.038, 8.484, 6.038], [7.383, 0.137, 8.453], [5.687, 0.768, 6.644], [6.335, 6.365, 11.853], [5.121, 5.382, 11.585], [8.096, 7.62, 10.343], [10.448, 8.305, 9.119], [4.523, 0.989, 9.745], [8.343, 4.58, 10.696], [1.365, 6.654, 7.767], [8.922, 6.267, 8.198], [4.724, 8.505, 10.859], [2.267, 7.835, 10.1], [2.509, 8.99, 6.144], [10.083, 9.288, 12.197], [2.26, 10.498, 5.619], [0.916, 2.36, 10.372], [4.19, 7.248, 8.415], [8.236, 1.189, 9.321], [9.948, 6.637, 5.851], [6.011, 10.142, 7.785], [7.526, 5.428, 6.157], [3.919, 7.478, 10.021], [5.747, 3.474, 6.559], [7.203, 8.729, 12.646], [4.978, 2.168, 7.099], [0.464, 1.674, 15.298], [10.297, 6.28, 10.598], [4.911, 2.234, 8.742], [9.001, 5.64, 6.706], [8.758, 6.406, 12.626], [5.216, 6.1, 6.519], [1.629, 1.094, 8.043], [1.987, 1.677, 11.354], [0.963, 3.523, 8.206], [7.6, 7.398, 11.925], [9.372, 7.126, 9.494], [4.065, 10.08, 14.494], [4.767, 4.035, 14.163], [9.424, 2.084, 14.808], [4.009, 5.958, 10.596], [4.36, 5.003, 12.955], [2.95, 2.47, 12.369], [6.573, 4.87, 8.612], [2.074, 9.091, 7.697], [5.068, 9.985, 15.807], [5.595, 0.926, 10.929], [10.476, 4.405, 12.52], [3.39, 3.461, 14.902], [9.813, 0.348, 12.145], [6.244, 4.941, 7.005], [4.938, 7.596, 7.047], [1.471, 7.997, 8.692], [6.199, 8.6, 7.319], [1.042, 6.544, 6.168], [1.518, 5.007, 5.884], [0.704, 3.779, 6.604], [10.022, 9.428, 19.399], [6.546, 10.28, 17.766], [6.34, 6.487, 21.799], [9.84, 3.964, 21.609], [6.246, 3.949, 19.53], [8.09, 5.371, 22.091], [8.086, 9.25, 23.544], [4.927, 8.072, 18.8], [6.34, 3.962, 21.607], [8.404, 0.053, 19.754], [2.839, 6.486, 21.8], [7.171, 7.283, 16.438], [4.589, 5.372, 22.091], [1.088, 0.124, 22.076], [8.093, 6.812, 23.611], [5.804, 2.882, 13.727], [9.839, 1.243, 21.791], [1.289, 8.989, 15.899], [4.389, 0.122, 19.866], [7.931, 5.041, 19.991], [2.87, 4.692, 17.828], [4.587, 9.251, 23.548], [4.59, 6.811, 23.614], [0.19, 2.353, 18.998], [6.337, 9.215, 21.595], [4.588, 3.998, 23.56], [9.84, 6.489, 21.789], [4.587, 1.556, 23.605], [9.84, 9.218, 21.593], [6.34, 7.961, 23.181], [4.27, 3.562, 16.794], [2.375, 7.242, 18.894], [2.839, 9.212, 21.594], [4.077, 6.239, 18.4], [9.578, 3.892, 19.43], [0.857, 4.984, 19.793], [10.054, 0.023, 17.624], [1.088, 5.372, 22.089], [9.84, 7.959, 23.176], [1.09, 3.998, 23.561], [1.089, 1.555, 23.607], [5.434, 4.755, 15.43], [2.839, 7.961, 23.182], [2.838, 1.238, 21.789], [9.616, 4.956, 17.738], [3.114, 9.081, 19.507], [9.839, 2.705, 23.189], [6.339, 2.704, 23.187], [7.807, 2.766, 18.661], [5.701, 8.391, 16.919], [8.088, 3.997, 23.563], [2.899, 1.914, 17.299], [2.838, 3.962, 21.606], [3.582, 8.639, 14.025], [3.062, 9.952, 17.706], [4.588, 0.122, 22.075], [1.084, 6.81, 23.611], [6.339, 1.239, 21.793], [2.286, 7.509, 15.128], [8.193, 0.933, 17.892], [8.089, 1.556, 23.609], [1.465, 0.313, 16.564], [1.306, 10.149, 19.892], [4.655, 5.227, 20.042], [10.118, 7.676, 18.584], [1.088, 9.25, 23.547], [0.737, 6.156, 18.034], [8.089, 0.125, 22.076], [4.791, 2.617, 18.912], [5.556, 2.056, 16.523], [4.679, 0.787, 17.904], [2.839, 2.704, 23.185], [0.719, 7.767, 11.925], [9.316, 3.717, 14.905], [4.904, 2.043, 12.284], [1.322, 6.863, 13.543], [7.683, 5.119, 16.264], [5.063, 0.343, 13.462], [9.131, 1.249, 13.394], [2.309, 2.899, 19.491], [0.299, 5.242, 14.251], [8.237, 1.465, 15.813], [6.358, 1.315, 14.877], [3.032, 0.895, 10.381], [5.732, 4.915, 17.81], [5.73, 9.685, 11.925], [1.097, 6.048, 16.056], [2.067, 2.111, 14.096], [2.814, 0.522, 14.927]]}, "structure_after_r2SCAN": {"cell_angstrom": [10.5, 10.5, 29.0], "elements": "O O Si O Si O O O O O Si Si O O O O O O O Si O O Si O O O O O Si O O O O Si O Si O Si O O Si O O O Si O O O Si O Si Si Si Si Si O O O O O O O O O Si Si Si Si O Si O Si Hf O O O Hf Hf O O O O O O Hf Hf O O O O O O O O O O O O O O O Hf Hf O O Hf Hf O O Hf Hf O O O Hf O O Hf Hf Hf O Hf O O O O O Hf O O Hf Hf O Hf O O O O Hf Hf O O Hf Hf Mg O Mg O Pr O O Pr Mg O Mg O O Mg O Mg O", "tags": "00010011011110000011101100110101000001010110010010111111110011111000000011221221212122212111122122222211211112222122112211212112221121111212111211111111111111111", "positions_angstrom": [[3.497, 2.172, 6.484], [4.709, 10.22, 8.811], [0.591, 2.062, 8.846], [7.378, 2.523, 9.465], [2.102, 1.363, 6.494], [1.678, 7.81, 5.386], [0.846, 0.929, 12.354], [3.851, 7.026, 16.502], [9.574, 1.588, 8.502], [8.842, 0.716, 10.802], [7.005, 3.996, 9.918], [9.44, 5.226, 11.652], [5.734, 3.958, 10.972], [1.025, 2.388, 5.829], [9.637, 4.157, 6.577], [4.038, 8.484, 6.038], [7.383, 0.137, 8.453], [5.687, 0.768, 6.644], [6.317, 6.329, 11.86], [5.1, 5.35, 11.594], [8.087, 7.607, 10.338], [10.448, 8.305, 9.119], [4.516, 0.988, 9.747], [8.308, 4.569, 10.69], [1.365, 6.654, 7.767], [8.922, 6.267, 8.198], [4.706, 8.474, 10.862], [2.262, 7.815, 10.095], [2.509, 8.99, 6.144], [10.037, 9.278, 12.203], [2.26, 10.498, 5.619], [0.895, 2.353, 10.375], [4.19, 7.248, 8.415], [8.236, 1.189, 9.321], [9.948, 6.637, 5.851], [6.011, 10.142, 7.785], [7.526, 5.428, 6.157], [3.904, 7.451, 10.018], [5.747, 3.474, 6.559], [7.159, 8.707, 12.642], [4.978, 2.168, 7.099], [0.257, 1.65, 15.348], [10.277, 6.255, 10.608], [4.911, 2.234, 8.742], [9.001, 5.64, 6.706], [8.732, 6.403, 12.61], [5.216, 6.1, 6.519], [1.629, 1.094, 8.043], [1.936, 1.65, 11.365], [0.963, 3.523, 8.206], [7.567, 7.384, 11.909], [9.373, 7.119, 9.495], [3.837, 9.99, 14.518], [4.62, 3.969, 14.185], [9.218, 2.023, 14.837], [3.996, 5.933, 10.6], [4.334, 4.964, 12.967], [2.863, 2.439, 12.41], [6.573, 4.87, 8.612], [2.074, 9.091, 7.697], [4.783, 9.844, 15.866], [5.56, 0.906, 10.958], [10.365, 4.342, 12.557], [3.213, 3.415, 14.894], [9.736, 0.332, 12.161], [6.244, 4.941, 7.005], [4.938, 7.596, 7.047], [1.471, 7.997, 8.692], [6.199, 8.6, 7.319], [1.042, 6.544, 6.168], [1.518, 5.007, 5.884], [0.704, 3.779, 6.604], [9.754, 9.23, 19.433], [6.309, 10.135, 17.782], [6.062, 6.235, 21.851], [9.562, 3.712, 21.661], [5.992, 3.744, 19.582], [7.811, 5.12, 22.143], [7.807, 8.999, 23.597], [4.686, 7.92, 18.818], [6.061, 3.711, 21.659], [8.139, -0.141, 19.78], [2.561, 6.234, 21.853], [6.945, 7.145, 16.499], [4.31, 5.121, 22.143], [0.81, -0.128, 22.129], [7.814, 6.56, 23.663], [5.642, 2.786, 13.786], [9.56, 0.992, 21.843], [1.081, 8.923, 15.871], [4.135, -0.099, 19.918], [7.676, 4.817, 20.049], [2.633, 4.554, 17.857], [4.308, 9.0, 23.601], [4.311, 6.559, 23.666], [-0.029, 2.148, 19.06], [6.058, 8.963, 21.648], [4.309, 3.746, 23.612], [9.561, 6.238, 21.841], [4.309, 1.304, 23.658], [9.561, 8.966, 21.646], [6.062, 7.71, 23.234], [4.035, 3.421, 16.799], [2.163, 7.047, 18.963], [2.561, 8.961, 21.647], [3.876, 6.09, 18.443], [9.346, 3.674, 19.485], [0.623, 4.776, 19.866], [9.808, -0.164, 17.662], [0.81, 5.12, 22.142], [9.561, 7.708, 23.228], [0.812, 3.746, 23.614], [0.81, 1.304, 23.66], [5.261, 4.641, 15.489], [2.561, 7.709, 23.234], [2.56, 0.987, 21.842], [9.413, 4.76, 17.806], [2.822, 8.913, 19.549], [9.561, 2.454, 23.241], [6.06, 2.453, 23.239], [7.579, 2.581, 18.703], [5.483, 8.258, 16.958], [7.809, 3.746, 23.616], [2.682, 1.794, 17.32], [2.559, 3.71, 21.658], [3.337, 8.559, 14.032], [2.745, 9.835, 17.78], [4.309, -0.129, 22.127], [0.806, 6.559, 23.663], [6.06, 0.987, 21.845], [2.09, 7.412, 15.172], [7.967, 0.756, 17.926], [7.81, 1.304, 23.662], [1.22, 0.221, 16.576], [1.018, 9.926, 19.968], [4.386, 5.016, 20.084], [9.917, 7.48, 18.627], [0.809, 8.999, 23.6], [0.532, 5.962, 18.084], [7.81, -0.126, 22.128], [4.542, 2.41, 18.991], [5.323, 1.916, 16.587], [4.416, 0.62, 17.961], [2.56, 2.453, 23.237], [0.644, 7.737, 11.973], [9.046, 3.653, 14.936], [4.786, 1.953, 12.322], [1.15, 6.769, 13.588], [7.468, 4.953, 16.386], [4.883, 0.235, 13.508], [9.014, 1.203, 13.407], [2.1, 2.812, 19.5], [0.063, 5.208, 14.289], [8.039, 1.37, 15.837], [6.139, 1.214, 14.947], [3.02, 0.902, 10.4], [5.504, 4.722, 17.868], [5.67, 9.651, 11.949], [0.855, 5.968, 16.105], [1.876, 2.053, 14.093], [2.608, 0.465, 14.95]]}, "notes_on_the_results": {"known_limit": "Where our DFT code holds a lanthanide's 4f shell in the core, it uses pslibrary's PAW files with an added f projector. That projector was set by agreement with VASP, so a repeat in VASP isn't wholly independent. "}, "run_times": ["melt and quench of 2 cells with the learned potential PET-MAD, 64 runs (161 atoms): 2,188 to 4,863 s each on 4 vCPUs (AMD EPYC, Intel Xeon).", "r²SCAN relaxation in our DFT code, 128 runs (161 atoms): 121 to 919 s each on 16 vCPUs (AMD EPYC, Intel Xeon).", "HSE06 single point in our DFT code, 4 runs (161 atoms): 596 to 662 s each on 16 vCPUs (AMD EPYC)."]}